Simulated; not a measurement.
{"formula": "Na2PbF6", "space_group": "P4_2/mnm", "property": "band gap", "method": {"name": "HSE06, without phonons or spin–orbit coupling, but for the values that name the coupling", "program": "dft"}, "notes": ["The change that spin–orbit coupling makes to the gap is from HSE06 made self-consistent with it."], "structure": {"cell": {"a": 5.112, "c": 10.297}, "sites": [["Na", "4e", 0, 0, 0.3354], ["Pb", "2a", 0, 0, 0], ["F", "4f", 0.2876, 0.2876, 0], ["F", "8j", 0.3105, 0.3105, 0.3483]], "relaxed_in": "r²SCAN", "starting_structure": "a calculated one from the Alexandria database"}, "values": {"band_gap_eV": 5.68, "gap_type": "direct", "valence_top_at": "Γ", "conduction_bottom_at": "Γ", "least_direct_gap_eV": 5.68, "band_gap_with_spin_orbit_eV": 5.68, "gap_type_with_spin_orbit": "indirect, but nearly direct", "least_direct_gap_with_spin_orbit_eV": 5.7}, "ground_state": {"method": "r²SCAN", "program": "dft", "energy_above_hull_meV_per_atom": 0, "band_gap_eV": 4.21, "band_gap_with_spin_orbit_eV": 4.24, "magnetic_order": "none"}, "notes_on_the_results": {"notes": ["The valence bands are as high at R, to within 0.01 eV."], "on_the_method": {"known_error": "In our tests on ten ionic halides to which it gave 4 to 6 eV, HSE06 was 1.1 to 2.6 eV narrower than the measured band gap."}}, "run_times": {"this_property": ["HSE06 single point with band energies, 2 runs (18 atoms): 18 s (16 k-points, bands at 1 k-point) and 22 s (18 k-points, bands at 4 k-points) on 16 vCPUs (Intel Xeon).", "HSE06+SOC single point with band energies (18 atoms, 16 k-points, bands at 1 k-point): 97 s on 16 vCPUs (Intel Xeon).", "Together these used 37 vCPU-minutes."]}}